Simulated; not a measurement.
{"formula": "NaCa2MnCl8", "space_group": "P2/m", "property": "relaxed structure and formation energy", "method": {"name": "r²SCAN+U+rVV10 (U = 1.7 eV on Mn)", "program": "dft", "known_error": "On oxides and halides with a U in our tests, it missed measured formation enthalpies by 0.03 eV per atom and volumes by 2% on average. Its competing phases and elements may have used any of our builds. Put on one zero, their energies agreed within 0.13 meV per atom in nine of ten, but about one magnetic run in fifty ended in another state."}, "notes": ["A learned potential took the relaxation's first steps, and DFT finished it. No distortion of lower symmetry was looked for, except any that an order of spins or orbitals brings, so the crystal may be unstable against one.", "The hull is built from a list of measured and predicted phases of these elements, in the same method. Most of those were relaxed by a learned potential and then loosely by DFT, which in a few left the potential's cell as it was.", "The energies of the metals with a U, and of O₂, F₂ and Cl₂, each have a shift that is fitted to measured formation enthalpies.", "A label such as Cl1 counts that element's sites, in the structure's order.", "The formation energy is relative to bcc Na, fcc Ca, Mn's fitted energy and Cl₂'s fitted energy.", "Our list of phases has no other structure of this formula, so none was compared.", "Its gap is called direct or indirect in the zone of the magnetic cell, which is twice as large as the crystal's primitive cell and folds its bands.", "In our tests on five chlorides and bromides, the gap in r²SCAN with a U was up to 1.5 eV too narrow.", "r²SCAN+U+rVV10 can choose the wrong magnetic order, or give one to a crystal that really has none."], "caution": "Some of these results are doubtful; see the notes after them.", "structure": {"cell": {"a": 5.941, "b": 7.94, "c": 6.427, "beta": 91.32}, "sites": [["Na", "1a", 0, 0, 0], ["Ca", "2l", 0.5, 0.2549, 0.5], ["Mn", "1b", 0, 0.5, 0], ["Cl", "2m", 0.2726, 0, 0.6697], ["Cl", "2n", 0.2441, 0.5, 0.6651], ["Cl", "4o", 0.2277, 0.2891, 0.1403]], "relaxed_in": "r²SCAN+U+rVV10 (U = 1.7 eV on Mn)", "before_relaxation": {"source": "a calculated one from the Alexandria database", "space_group": "P2/m", "cell": {"a": 6.148, "b": 8.067, "c": 6.523, "beta": 91.32}, "sites": [["Na", "1a", 0, 0, 0], ["Ca", "2l", 0.5, 0.2559, 0.5], ["Mn", "1b", 0, 0.5, 0], ["Cl", "2m", 0.2889, 0, 0.6764], ["Cl", "2n", 0.2594, 0.5, 0.6723], ["Cl", "4o", 0.2112, 0.2944, 0.1485]]}}, "values": {"formation_energy_eV_per_atom": -2.093, "energy_above_hull_meV_per_atom": 40, "band_gap_eV": 1.05, "gap_is_direct": true, "least_direct_gap_eV": 1.05, "density_g_per_cm3": 2.42, "volume_Å3_per_atom": 25.26, "magnetic_order": "antiferromagnetic", "kind_of_order_is_decided_in_this_method": true, "net_moment_μB_per_formula_unit": 0.0, "dimensions_of_bonding": 3, "is_polar": false, "nearest_neighbours_Å": {"Mn–Cl": 2.32, "Ca–Cl": 2.68, "Na–Cl": 2.7}, "neighbours": {"Na": "6 Cl (2 at 2.70 and 4 at 2.80 Å) [NaCl₆ octahedron, angles 70 to 110°]", "Ca": "6 Cl (2 at 2.68, 2 at 2.70 and 2 at 2.80 Å) [CaCl₆ octahedron, angles 82 to 97°]", "Mn": "6 Cl (4 at 2.32 and 2 at 2.62 Å) [MnCl₆ octahedron, uneven bonds]", "Cl1": "2 Ca at 2.68 Å and 1 Na at 2.70 Å", "Cl2": "1 Mn at 2.62 Å and 2 Ca at 2.70 Å", "Cl3": "1 Mn at 2.32 Å, 1 Na at 2.80 Å and 1 Ca at 2.80 Å"}, "shortest_distances_of_other_pairs_Å": {"Ca–Ca": 3.89, "Na–Mn": 3.97}, "lowest_mixture_of_other_formulas": [{"formula": "CaCl2", "space_group": "Pbca", "share_of_atoms": 0.5, "formation_energy_eV_per_atom": -2.734, "structure_is_by_analogy": true}, {"formula": "MnCl3", "space_group": "P-1", "share_of_atoms": 0.25, "formation_energy_eV_per_atom": -1.253, "structure_is_by_analogy": true}, {"formula": "Na6MnCl8", "space_group": "Fm-3m", "share_of_atoms": 0.156, "formation_energy_eV_per_atom": -2.003, "structure_is_from": "the Materials Project"}, {"formula": "Na2MnCl6", "space_group": "P2_1/c", "share_of_atoms": 0.094, "formation_energy_eV_per_atom": -1.496, "structure_is_from": "Alexandria"}], "energy_above_that_mixture_meV_per_atom": 40}, "notes_on_the_results": {"notes": ["Through its 6 Cl, Na shares edges with 2 Mn, and corners with 8 Ca. Through its 6 Cl, Ca shares edges with 2 Ca, and corners with 4 Na and 4 Mn. Through its 6 Cl, Mn shares edges with 2 Na, and corners with 8 Ca.", "The CaCl₂ in the mixture lies 10 meV per atom below a measured form, which is in space group Pnnm (COD 1011280).", "Occupations of the d shells' natural orbitals, out of 1 for each spin, with U = 1.7 eV on Mn: Mn, majority 1.00 × 3, 0.99, 0.60 and minority 0.24, 0.13, 0.06, 0.05 × 2.", "The electrons with a U may settle in several states, and this is the lowest that a search found in this cell."]}, "run_times": {"relaxation_and_ground_state": ["The learned potential PET-OMat, first guess at the structure, which DFT may not use (12 atoms): 8 s on 4 vCPUs (AMD EPYC).", "r²SCAN+U+rVV10 single point, 5 runs (12 atoms, spin-polarised): from 30 s to 39 s (both of those: 48 k-points, light settings) on 4 vCPUs (Intel Xeon), summing to 2.8 min.", "r²SCAN+U+rVV10 single point, 14 runs (spin-polarised): from 6 s (24 atoms, 12 k-points, light settings) to 25 s (24 atoms, 24 k-points, light settings) on 16 vCPUs (Intel Xeon), summing to 3.3 min.", "r²SCAN+U+rVV10 search for the lowest filling of the orbitals, 2 runs (spin-polarised, light settings): 56 s (12 atoms, 8 k-points) and 59 s (24 atoms, 4 k-points) on 4 vCPUs (Intel Xeon).", "r²SCAN+U+rVV10 relaxation, 2 runs (12 atoms, spin-polarised): 8 s (72 k-points, 2 steps) and 18 s (36 k-points, 6 steps) on 16 vCPUs (Intel Xeon).", "r²SCAN+U+rVV10 single point with band energies, 2 runs (24 atoms, 72 k-points, spin-polarised): 52 s (bands at 32 k-points) and 69 s (bands at 57 k-points) on 16 vCPUs (Intel Xeon).", "Together these used 1.9 vCPU-hours."]}}